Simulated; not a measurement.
{"formula": "Pb3V2O8", "space_group": "R-3m", "property": "relaxed structure and formation energy", "method": {"name": "r²SCAN", "program": "dft", "known_error": "On oxides and halides in our tests, it missed measured formation enthalpies by 0.07 eV per atom and volumes by 1% on average. Its competing phases and elements may have used any of our builds. Put on one zero, their energies agreed within 0.13 meV per atom in nine of ten, but about one magnetic run in fifty ended in another state."}, "notes": ["A learned potential took the relaxation's first steps, and DFT finished it. No distortion of lower symmetry was looked for, except any that an order of spins or orbitals brings, so the crystal may be unstable against one.", "The values with spin–orbit coupling rest on a further run, with no atom moved. All the others leave it out. In our tests on four compounds of Pb, formation energies lay 0.12 eV per atom below measured enthalpies on average without the coupling, and 0.03 below with it.", "The hull is built from a list of measured and predicted phases of these elements, in the same method. Most of those were relaxed by a learned potential and then loosely by DFT, which in a few left the potential's cell as it was.", "In our tests the cohesive energies of 22 transition metals missed by 0.4 eV per atom on average, and a compound carries its elements' errors in proportion.", "Without spin–orbit coupling, which lowers free atoms of Tl, Pb, Bi and Po, the cohesive energy is too high.", "A label such as Pb1 counts that element's sites, in the structure's order.", "The formation energy is relative to fcc Pb, bcc V and O₂ molecules.", "A real form can lie above another if it is made at high pressure or temperature. DFT can also misrank two forms, as r²SCAN puts rutile above anatase, and hcp Co above bcc.", "In our tests on thirteen oxides of pentavalent V, the gap in r²SCAN was from 13% narrower than the measured one to 30% wider, and more often wider.", "With spin–orbit coupling a gap in r²SCAN is usually too narrow, so it needn't be nearer the real one than the gap without."], "structure": {"cell": {"a": 5.7, "c": 20.129}, "sites": [["Pb", "3a", 0, 0, 0], ["Pb", "6c", 0, 0, 0.2015], ["V", "6c", 0, 0, 0.4047], ["O", "6c", 0, 0, 0.3208], ["O", "18h", 0.1643, 0.8357, 0.5669]], "relaxed_in": "r²SCAN", "before_relaxation": {"source": "a calculated one from the Materials Project", "space_group": "R-3m", "cell": {"a": 5.813, "c": 20.276}, "sites": [["Pb", "3a", 0, 0, 0], ["Pb", "6c", 0, 0, 0.2009], ["V", "6c", 0, 0, 0.4045], ["O", "6c", 0, 0, 0.3196], ["O", "18h", 0.1647, 0.8353, 0.5672]]}}, "values": {"formation_energy_eV_per_atom": -2.054, "energy_above_hull_meV_per_atom": 22, "cohesive_energy_eV_per_atom": 5.17, "band_gap_eV": 3.35, "gap_is_direct": false, "least_direct_gap_eV": 3.43, "density_g_per_cm3": 7.49, "volume_Å3_per_atom": 14.52, "magnetic_order": "none", "formation_energy_with_spin_orbit_eV_per_atom": -1.971, "band_gap_with_spin_orbit_eV": 3.11, "least_direct_gap_with_spin_orbit_eV": 3.15, "dimensions_of_bonding": 3, "is_polar": false, "nearest_neighbours_Å": {"V–O": 1.69, "Pb–O": 2.4}, "neighbours": {"Pb1": "6 O at 2.61 Å", "Pb2": "10 O (1 at 2.40, 3 at 2.64 and 6 at 2.92 Å)", "V": "4 O (1 at 1.69 and 3 at 1.72 Å) [VO₄ tetrahedron]", "O1": "1 V at 1.69 Å and 1 Pb at 2.40 Å (V–O–Pb 180°)", "O2": "1 V at 1.72 Å and 4 Pb (1 at 2.61, 1 at 2.64 and 2 at 2.92 Å)"}, "shortest_distances_of_other_pairs_Å": {"Pb–V": 3.51, "Pb–Pb": 3.58, "V–V": 3.84}, "lowest_mixture_of_other_formulas": [{"formula": "Pb4V2O9", "space_group": "Pnma", "share_of_atoms": 0.577, "formation_energy_eV_per_atom": -1.981}, {"formula": "Pb2V2O7", "space_group": "P2_1/c", "share_of_atoms": 0.423, "formation_energy_eV_per_atom": -2.194, "structure_is_from": "the Materials Project"}], "energy_above_that_mixture_meV_per_atom": 18}, "measured": ["Measured on Pb3V2O8 (P21/c): formation enthalpy -567.7 kcal/mol (powder, 298.15 K, from the elements, solution calorimetry).", "Measured on Pb3(VO4)2 (P21/c): formation enthalpy -2374 kJ/mol, or -1.893 eV/atom (298 K).", "Measured: volume 16.27 Å³/atom (diffraction)."], "notes_on_the_results": {"notes": ["Through its 6 O, Pb1 shares faces with 2 Pb, edges with 6 Pb, and corners with 6 V. Through its 10 O, Pb2 shares faces with 4 Pb, edges with 3 Pb and 3 V, and corners with 6 Pb and 4 V. Through its 4 O, V shares edges with 3 Pb, and corners with 7 Pb.", "The crystal lies 22 meV per atom above another structure of this formula, one from the Materials Project in space group P2_1/c. That structure has a formation energy of −2.076 eV per atom and 15.5 Å³ per atom, and is listed with 26 atoms in its primitive cell. On its own mesh of k-points, that structure's gap is 3.3 eV in r²SCAN. The Materials Project or the COD lists a sample in that space group.", "The relaxed crystal is itself among the listed phases, one from the Materials Project, and the Materials Project or the COD lists a sample in its space group.", "No moments survive from a start with parallel spins.", "The band gap is indirect, from a point near k = (0.14, 0.43, 1) to Γ. The least direct gap lies at the zone-boundary point k = (0, 0, 1.5). Here k is in the reciprocal axes of the conventional cell."]}, "run_times": {"relaxation_and_ground_state": ["r²SCAN single point (13 atoms, 4×4×4 k-mesh, spin-polarised): 10 s on 4 vCPUs (Intel Xeon 6975P-C).", "r²SCAN relaxation, 2 runs (13 atoms): 7 s (245 k-points, 2 steps) and 11 s (4×4×4 k-mesh, 8 steps) on 4 vCPUs.", "r²SCAN single point with band energies, 3 runs (13 atoms, 4×4×4 k-mesh): from 6 s (bands at 15 k-points) to 11 s (bands at 27 k-points) on 4 vCPUs (Intel Xeon), summing to 24 s.", "r²SCAN single point (13 atoms, 36 k-points): 3 s on 4 vCPUs (Intel Xeon 6975P-C).", "r²SCAN+SOC single point with band energies, 2 runs (13 atoms, 36 k-points): 14 s (bands at 11 k-points) and 16 s (with a search for the band edges over many further k-points) on 4 vCPUs.", "Together these used 5.7 vCPU-minutes."]}}